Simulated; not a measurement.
{"formula": "Rh2IrAu", "space_group": "P4/mmm", "property": "electric field gradients and quadrupole couplings", "method": {"name": "r²SCAN", "program": "dft", "known_error": "These runs use's own PAW data, which differ from the ground state's."}, "notes": ["The gradients are for atoms at rest. Vzz is the tensor's principal value of largest size. A coupling is the size of eQVzz/h, for the isotope's tabulated quadrupole moment Q (Stone, IAEA, INDC(NDS)-0833, 2021).", "Spin–orbit coupling is left out, which can move the gradients at and beside Ir and Au. In our tests it moved some heavy elements' by next to nothing, and Bi's in Bi₂Se₃ by over half."], "caution": "Some of these results are doubtful; see the notes after them.", "structure": {"cell": {"a": 2.747, "c": 7.828}, "sites": [["Rh", "2g", 0, 0, 0.2319], ["Ir", "1c", 0.5, 0.5, 0], ["Au", "1d", 0.5, 0.5, 0.5]], "relaxed_in": "r²SCAN", "starting_structure": "a calculated one from the Alexandria database"}, "values": {"sites": {"Rh": {"Vzz_1e21_V_per_m2": -0.09, "asymmetry": 0.0}, "Ir": {"Vzz_1e21_V_per_m2": -6.0, "asymmetry": 0.0, "isotope": "191Ir", "quadrupole_coupling_size_MHz": 118, "highest_NQR_line_MHz": 59.2}, "Au": {"Vzz_1e21_V_per_m2": 5.77, "asymmetry": 0.0, "Vzz_axis": "along c", "isotope": "197Au", "quadrupole_coupling_size_MHz": 76.3, "highest_NQR_line_MHz": 38.2}}}, "ground_state": {"method": "r²SCAN", "program": "dft", "energy_above_hull_meV_per_atom": 72, "magnetic_order": "none"}, "notes_on_the_results": {"notes": ["By Löwdin's projections in the DFT code, Au's d orbitals hold 9.67 electrons, and dxy + dx²−y² − (dxz + dyz)/2 − dz² is +0.03, with z along the axis of Vzz. These counts move charge from anions to cations, so they compare only between sites with like neighbours, and to about 0.03 electron. A positive imbalance makes Vzz more positive, but uneven p orbitals, which aren't counted, often outweigh it.", "The gradient at Au is less sure than the known error says. Those of linear gold(I) were 11 to 38% too small, and those of square-planar gold(III) up to 1.9 mm/s off, most of all where the measured one is near zero.", "The gradient at Ir is less sure than the known error says.", "At Rh and Ir, a coarser mesh of k-points may change the gradient by up to a quarter, or by 0.04 × 10²¹ V/m² where it is small."]}, "run_times": {"this_property": ["r²SCAN single point with electric field gradients (4 atoms, 16,820 k-points): 1.8 min on 4 vCPUs (Intel Xeon).", "r²SCAN single point with electric field gradients on a coarser k-mesh as a check (4 atoms, 6,776 k-points): 26 s on 4 vCPUs (Intel Xeon).", "r²SCAN single point (4 atoms, 3,468 k-points): 28 s on 4 vCPUs (Intel Xeon).", "Together these used 11 vCPU-minutes."]}}